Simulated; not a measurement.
{"material": "amorphous Hf₅₆La₄₄ oxynitride with 24% N", "nominal_atomic_percent": {"Hf": 21.63, "La": 16.99, "N": 14.73, "O": 46.65}, "how_its_cells_were_made": "The learned potential PET-MAD-S 1.6 cooled 6 melts of about 101 atoms (starting temperature 4400 to 4500 K) at 97 to 99 K/ps, with its pressure corrected to DFT's, to 45% of their starting temperature, and then to 300 K in a few ps. VASP, in r²SCAN+rVV10 without spin, then relaxed each glass's atoms and volume at 0 K. Springs kept the hot anions from pairing. So fast a quench leaves more disorder than a real glass has, and the composition may really crystallise or unmix.", "cell": "Number 1 of 6. One cell's values scatter about the glass's.", "atoms_in_the_cell": {"Hf": 22, "La": 17, "N": 15, "O": 47}, "structure": {"method": "A learned potential's quench, last relaxed in r²SCAN+rVV10 by our DFT code.", "cubic_cell_side_angstrom": 11.562, "positions_angstrom": {"Hf": [[6.4, 10.91, 9.15], [9.95, 6.75, 0.79], [4.99, 8.16, 10.23], [1.64, 7.19, 10.53], [3.66, 7.21, 1.86], [11.11, 7.2, 7.95], [5.25, 2.34, 8.82], [5.57, 5.47, 7.26], [7.08, 1.3, 0.13], [7.88, 6.98, 9.77], [2.4, 10.32, 9.6], [11.02, 4.62, 10.15], [2.79, 2.12, 10.6], [4.94, 8.49, 4.7], [0.83, 2.24, 4.71], [2.37, 10.31, 3.63], [9.71, 4.63, 6.03], [0.17, 10.64, 7.31], [6.72, 7.29, 1.38], [6.98, 3.05, 5.36], [0.58, 9.02, 1.29], [7.6, 5.94, 4.13]], "La": [[3.56, 0.85, 6.49], [9.07, 3.5, 1.99], [2.7, 7.68, 7.02], [1.69, 4.0, 7.77], [1.37, 4.22, 1.43], [4.29, 10.62, 0.78], [3.86, 1.74, 2.75], [8.04, 3.85, 8.99], [9.52, 9.8, 10.35], [10.39, 11.55, 2.8], [7.78, 8.42, 6.86], [9.08, 0.88, 7.01], [5.16, 4.42, 0.06], [6.94, 10.99, 3.73], [3.79, 4.6, 4.71], [11.18, 1.16, 10.76], [10.68, 8.25, 4.5]], "N": [[11.28, 7.79, 11.24], [5.01, 8.38, 0.74], [4.45, 10.13, 9.85], [3.23, 2.33, 8.61], [0.41, 9.93, 3.28], [1.96, 0.35, 10.7], [8.98, 6.62, 5.41], [10.78, 11.38, 8.87], [1.04, 3.28, 10.65], [8.56, 3.16, 6.81], [2.49, 6.19, 0.58], [6.08, 5.14, 5.27], [0.79, 5.94, 9.15], [8.43, 4.06, 4.17], [7.28, 6.12, 8.11]], "O": [[9.04, 10.02, 3.83], [5.13, 7.5, 6.56], [6.28, 6.53, 10.96], [5.11, 2.4, 4.56], [4.95, 1.78, 10.83], [5.95, 0.68, 1.7], [7.73, 1.14, 5.04], [11.36, 0.63, 5.95], [5.33, 5.85, 1.89], [2.04, 9.14, 11.22], [0.98, 8.73, 8.57], [5.44, 0.54, 7.81], [9.4, 8.0, 8.84], [10.95, 10.54, 0.64], [2.5, 8.82, 2.15], [10.05, 2.94, 9.71], [8.37, 8.02, 0.25], [3.1, 9.29, 5.32], [8.0, 10.58, 8.01], [2.15, 3.34, 3.44], [3.7, 6.89, 3.9], [8.28, 6.01, 2.06], [10.76, 4.82, 0.72], [8.93, 1.25, 1.02], [4.64, 10.1, 3.37], [3.32, 3.09, 0.87], [10.2, 5.25, 7.94], [11.17, 2.27, 3.05], [2.25, 0.63, 4.49], [9.15, 5.6, 10.54], [5.46, 4.34, 9.34], [7.2, 3.32, 0.45], [11.46, 3.72, 5.73], [6.53, 7.8, 3.38], [2.64, 11.54, 2.01], [3.44, 5.36, 6.94], [11.04, 7.48, 2.29], [0.56, 6.95, 6.26], [6.34, 9.69, 5.52], [10.5, 9.17, 6.69], [5.86, 3.32, 7.12], [7.2, 1.53, 9.51], [6.72, 8.71, 9.28], [7.28, 10.92, 10.97], [3.41, 7.38, 9.36], [2.4, 2.82, 5.96], [2.16, 10.88, 7.62]]}}, "density": {"method": "The volume that VASP's r²SCAN+rVV10 gave after the learned potential's quench.", "known_error": "It was 4% from the measured density (root mean square) in 45 oxide glasses and dense films.", "g_per_cm3": 7.79}, "thermal_conductivity": {"method": "Calculated by the harmonic theory of Allen and Feldman, in r²SCAN+rVV10 without spin, by our plane-wave PAW DFT code. That relaxed the cell's atoms again at its volume, to 0.003 eV/Å, and found its force constants by perturbation theory, at 500 eV and Γ. They were interpolated to 4×4×4 wavevectors, with the long-ranged forces of the Born charges. A mode's diffusivity sums its couplings to the others by the heat flux, and we gave that sum's delta function a Gaussian's standard deviation of 0.94 meV, which is four spacings of the lower half of the modes. The modes have Bose–Einstein statistics, and the structure is frozen at every temperature. Anharmonicity, the long free paths of sound waves, any electrons' heat and a film's interfaces are left out.", "known_error": "It usually reads low, and it failed its check on films. For about 55 bulk oxide glasses at room temperature, it gave a median 0.8 of the measured value, and 0.65 to 1.1 for eight in ten. About a quarter of those were measured as diffusivities, which we multiplied by our own heat capacities. For 19 oxide and nitride films the median was 0.8 too, but that range was 0.5 to 1.6, and it predicted the changes between one laboratory's films no better than assuming none. In–Zn and In–Ga–Zn oxides read 0.45 to 0.75, and no oxide of Hf or Zr could be checked. Other temperatures are nearly unchecked, and the cold values can be much lower still, as Si₃N₄'s was at 100 K.", "at_300_k_w_per_m_k": 0.712, "along_x_y_and_z_at_300_k_w_per_m_k": [0.746, 0.695, 0.696], "by_temperature_w_per_m_k": {"100 K": 0.392, "150 K": 0.517, "200 K": 0.607, "250 K": 0.669, "300 K": 0.712, "400 K": 0.764, "500 K": 0.793, "600 K": 0.81}}, "dielectric_response": {"method": "Perturbation theory in r²SCAN+rVV10 by our DFT code, on a shifted 2×2×2 mesh, with the ions' part from the harmonic modes at Γ. One soft mode can dominate that part in a cell.", "known_error": "These weren't themselves checked against measurements. In 356 oxide cells both constants were a median 2% above those of a method in VASP, whose static constant erred by about 25% against measured oxides. That one was 1.6 to 1.8 times too high for five of nine films with much La or Zr, and only 0.4 to 0.6 of the four highest measured constants, those of Nb₂O₅, SrTa₂O₆, LaLuO₃ and a bismuth borate.", "electronic_dielectric_constant": 4.78, "static_dielectric_constant": 22.0, "mean_born_charges_e": {"Hf": 4.56, "La": 4.16, "N": -3.13, "O": -2.64}}, "run_times": ["r²SCAN+rVV10 relaxation, perturbation theory with a field and Allen–Feldman sums in our DFT code (101 atoms): 1,076 s on 16 vCPUs (AMD EPYC)."]}